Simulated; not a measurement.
{"formula": "Ba4Ag3Ga", "space_group": "Pmm2", "property": "surface energy and work function", "of": {"face": "(0 0 1)", "terminations": ["Ba, with Ag at 0.92 Å beneath it as cut", "Ba, with Ag at 1.04 Å beneath it as cut"]}, "method": {"name": "r²SCAN on a slab", "program": "dft", "known_error": "In our r²SCAN tests, work functions were 0.2 eV too low on average and up to 0.7 (37 faces of 16 crystals), and five elements' mean surface energies within 21% of measurement; compounds' are untested."}, "notes": ["The surface stress is rough: in our test on one face of a metal, it went from 0.8 to 1.9 N/m with the mesh and the thickness.", "The slab's two sides differ, so its energy and stress are their means, and any pair of numbers is in the order of the terminations.", "The slab is bare and stoichiometric. A learned potential (PET-OMat) chose its cut and starting positions, from which r²SCAN relaxed it, with its middle held. A reconstruction may have been missed, and no other thickness was tried."], "caution": "Some of these results are doubtful; see the notes after them.", "structure": {"cell": {"a": 4.735, "b": 4.963, "c": 12.321}, "sites": [["Ba", "1a", 0, 0, 0], ["Ba", "1b", 0, 0.5, 0.2775], ["Ba", "1c", 0.5, 0, 0.501], ["Ba", "1d", 0.5, 0.5, 0.7818], ["Ag", "1a", 0, 0, 0.7024], ["Ag", "1b", 0, 0.5, 0.5758], ["Ag", "1c", 0.5, 0, 0.1932], ["Ga", "1d", 0.5, 0.5, 0.0785]], "relaxed_in": "r²SCAN", "starting_structure": "a calculated one from the Alexandria database", "slab": {"atoms": 8, "thickness_A": 12.3, "surface_cell": {"a": 4.73, "b": 4.96, "gamma": 90.0}}}, "values": {"mean_surface_energy_J_per_m2": 0.3, "work_function_eV": [2.2, 2.15], "mean_tensile_surface_stress_averaged_over_directions_N_per_m": 0.5, "outer_atoms_move_out_from_slab_middle_A": [{"Ba": 0.02}, {"Ba": -0.02}]}, "ground_state": {"method": "r²SCAN", "program": "dft", "energy_above_hull_meV_per_atom": 34, "magnetic_order": "none"}, "notes_on_the_results": {"notes": ["The atoms of so soft a crystal can stay where the learned potential left them, with forces under the limit, so the outer atoms' moves are unsure.", "The cut breaks 17.0 Ba–Ba (4.40 Å) and 8.5 Ba–Ag (3.68 to 3.79 Å) bonds per nm², for the two new faces together.", "Another cut of this face gives 0.32 J/m², as the mean of its two sides."]}, "run_times": {"this_property": ["The learned potential PET-OMat, first guess at the structure, which DFT may not use (8 atoms): 7 s on 4 vCPUs (Intel Xeon).", "The learned potential PET-OMat, screening and relaxations of candidate slabs, 3 runs (at most 112 atoms): from 19 s (1 face) to 86 s (13 faces) on 16 vCPUs (Intel Xeon), summing to 2.1 min.", "r²SCAN relaxation in a fixed cell, 5 runs (cell with vacuum): from 8 s (8 atoms, 64 k-points, 4 steps) to 90 s (24 atoms, 24 k-points, 4 steps) on 16 vCPUs, summing to 3.7 min.", "r²SCAN single point, 2 runs (8 atoms, 132 k-points, cell with vacuum): 30 to 67 s each on 4 vCPUs (Intel Xeon).", "r²SCAN single point, 6 runs: from 24 s (8 atoms, 840 k-points) to 77 s (24 atoms, 60 k-points, cell with vacuum) on 16 vCPUs (Intel Xeon), summing to 5.0 min.", "Together these used 3.0 vCPU-hours.", "These runs were for 5 cuts of its faces together."]}}